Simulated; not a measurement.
{"formula": "ZrPd2Au", "space_group": "I4/mmm", "property": "Mössbauer parameters", "of": {"nucleus": "197Au"}, "method": {"name": "r²SCAN", "program": "dft", "known_error": "Those of linear gold(I) were 11 to 38% too small, and those of square-planar gold(III) up to 1.9 mm/s off, most of all where the measured one is near zero."}, "notes": ["Spin–orbit coupling is left out, which can move the gradients at and beside Au. In our tests it moved some heavy elements' by next to nothing, and Bi's in Bi₂Se₃ by over half.", "The line was fitted to shifts from −1.47 to +2.45 mm/s, so one outside that range may be further off."], "structure": {"cell": {"a": 4.061, "c": 8.109}, "sites": [["Zr", "2a", 0, 0, 0], ["Pd", "4d", 0, 0.5, 0.25], ["Au", "2b", 0, 0, 0.5]], "relaxed_in": "r²SCAN", "starting_structure": "a calculated one from the Alexandria database"}, "values": {"sites": {"Au": {"isomer_shift_mm_per_s": null, "quadrupole_splitting_mm_per_s": -2.58, "Vzz_1e21_V_per_m2": -24.4, "asymmetry": 0, "Vzz_axis": "along c"}}}, "ground_state": {"method": "r²SCAN", "program": "dft", "energy_above_hull_meV_per_atom": 2, "magnetic_order": "none"}, "notes_on_the_results": {"notes": ["The parameters are for atoms at rest. Velocities are for the γ ray of 77.3 keV. The splitting has the sign of eQVzz, for the ground level's tabulated quadrupole moment Q of +547 mb (Stone, IAEA, INDC(NDS)-0833, 2021).", "At Au the isomer shift comes out as +4.11 mm/s.", "By Löwdin's projections in the DFT code, Au's d orbitals hold 9.60 electrons, and dxy + dx²−y² − (dxz + dyz)/2 − dz² is −0.07, with z along the axis of Vzz. These counts move charge from anions to cations, so they compare only between sites with like neighbours, and to about 0.03 electron. A positive imbalance makes Vzz more positive, but uneven p orbitals, which aren't counted, often outweigh it.", "The isomer shift is against a source in Pt, from the density at the nucleus by a straight line that is fitted to the measured shifts of 12 sites. It misses those by nearly a fifth of their range, so the shift isn't given as a value."]}, "run_times": {"this_property": ["r²SCAN single point with electric field gradients (4 atoms, 16,000 k-points): 42 s on 4 vCPUs (Intel Xeon).", "r²SCAN single point with electric field gradients on a coarser k-mesh as a check (4 atoms, 5,488 k-points): 53 s on 4 vCPUs (Intel Xeon).", "r²SCAN single point (4 atoms, 3,200 k-points): 21 s on 4 vCPUs (AMD EPYC).", "Together these used 7.7 vCPU-minutes."]}}